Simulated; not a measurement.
{"formula": "LuTaO4", "space_group": "I4_1/a", "property": "large polarons", "method": {"name": "r²SCAN, by Fröhlich's model and Feynman's solution of it, from the band masses, the Born charges and the vibrations at Γ", "program": "dft", "known_error": "In our tests on six simple semiconductors and halides, the electrons' coupling lay within 20% of the value that follows from measurements in five (listed by Devreese, arXiv:cond-mat/0004497) and was half of it in CuCl (whose measured phonon we took from memory), and holes, edges of d or f bands and compounds of Pb, Bi or Po weren't tested."}, "notes": ["Spin–orbit coupling is left out. Where an edge is made of the levels of Ta, other than s levels, it can change that carrier's mass severalfold, and the other values change with the mass.", "r²SCAN puts lutetium's filled 4f level too high, which may make the holes too heavy. In our tests on 66 wide-gap oxides of Lu, their conductivity mass in r²SCAN was typically 1.5 times that on HSE06's bands, and in 20 it was over twice that.", "Masses are in electron masses, at the polar phonons' energy from each band edge, and α is the Fröhlich coupling. The model leaves out short-range forces, which can trap a carrier whatever its α.", "Here k is in the reciprocal vectors of the cell that is given.", "The remaining notes are on the crystal's structure and ground state.", "In a wide-gap oxide of Ti, V, Nb, Ta, Mo or W, the gap in r²SCAN is typically 0 to 15% below the measured edge of absorption, by our tests."], "caution": "Some of these results are doubtful; see the notes after them.", "values": {"electron_frohlich_coupling": null, "electron_polaron_binding_meV": null, "electron_polaron_mass_m_e": null, "hole_frohlich_coupling": 4.63, "hole_polaron_binding_meV": 291, "hole_polaron_mass_m_e": 9.9, "mean_longitudinal_polar_phonon_meV": 59}, "structure": {"origin_choice": 2, "cell": {"a": 5.134, "c": 10.794}, "sites": [["Lu", "4a", 0, 0.25, 0.125], ["Ta", "4b", 0, 0.25, 0.625], ["O", "16f", 0.1848, 0.0007, 0.2834]], "relaxed_in": "r²SCAN", "starting_structure": "a guess, made by putting other elements into another crystal's structure, and relaxing or resizing it with learned potentials"}, "ground_state": {"method": "r²SCAN", "program": "dft", "energy_above_hull_meV_per_atom": 14, "magnetic_order": "none"}, "notes_on_the_results": {"notes": ["ε∞ is 4.37 and ε₀ is 21.9, and 1/ε∞ − 1/ε₀, as a mean over directions, is 0.183. The longitudinal polar modes that screen most lie between 29 and 100 meV. One mean stands for them only roughly.", "Electrons, at a point near k = (0.55, 0.42, 0.07): the conductivity mass is 3.2, and α uses ⟨√m⟩² = 4.4. Summed over the polar modes, α is 6.05, and with a mean phonon of 59 meV the length √(ħ/2mω) is 3.8 Å. The polaron is bound by 401 meV, and its mass is 57. With the band's anisotropy, the coupling adds to the polaron's mass, to first order, as α = 8.28 would in a round band. By direction and band, the masses run from about 1.5 to 38 or more, so one mass stands for them only roughly. The polaron's binding and mass are unsure, since so strongly coupled a carrier may well trap itself and hop, which a large polaron's model doesn't describe. None of these numbers for the electrons counts as a value, since in r²SCAN another valley at Γ, or a flat stretch of the band, lies within 0.05 eV of their edge, and the model leaves that out.", "Holes, at the zone-boundary point k = (0, 0, 1): the conductivity mass is 2.7, and α uses ⟨√m⟩² = 2.6, over 2 bands. Summed over the polar modes, α is 4.63, and with a mean phonon of 59 meV the length √(ħ/2mω) is 5.0 Å. The polaron is bound by 291 meV, and its mass is 9.9. The bands' mixing, which is left out, would make the polaron heavier. By direction and band, the masses run from about 1.3 to 7.7 or more, so one mass stands for them only roughly. So heavy a carrier, with so short a length, may really be a small polaron, which this model doesn't describe.", "Each band within 0.12 eV of an edge is calculated out to 0.4 Å⁻¹ from it, and interpolated smoothly between the calculated directions. The conductivity mass is from the carriers' mean squared speed in those bands, by Boltzmann's weights. Their kT is set to two fifths of the phonons' energy, so that a parabolic band's current would be carried at that energy.", "For the coupling and the range of masses, a band is taken as a parabola in each direction, which understates α and the polaron's mass where it flattens further out. Where it doesn't reach the phonons' energy, the parabola is fitted where it comes nearest to that, and is rough. In the coupling, a split-off band counts by its Boltzmann factor at 300 K, or is left out if it's over 0.04 eV away and flat in some direction. A polaron's mass is the conductivity mass times the factor that Feynman's whole solution gives for the ellipsoid that best fits its band.", "The remaining notes are on the crystal's structure and ground state.", "The crystal lies 14 meV per atom above another structure of this formula, one from the Materials Project in space group P2/c."]}, "run_times": {"this_property": ["r²SCAN DFPT Γ-point phonons, permittivity and Born charges with their ground state (12 atoms, 75 k-points, further k-points of its own for the field's response): 17 s on 16 vCPUs (AMD EPYC).", "r²SCAN single point with band energies (12 atoms, 75 k-points, bands at 393 k-points): 11 s on 16 vCPUs (AMD EPYC).", "r²SCAN single point with band energies, 4 runs (12 atoms, 75 k-points): from 7 s (bands at 1 k-point) to 10 s (bands at 49 k-points) on 4 vCPUs (AMD EPYC), summing to 32 s.", "r²SCAN single point with band energies (12 atoms, 75 k-points, bands at 169 k-points): 24 s on 4 vCPUs (Intel Xeon).", "Together these used 11 vCPU-minutes."]}}